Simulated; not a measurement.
{"material": "amorphous Cu₅₉Zr₄₁", "family": "amorphous metals", "design": {"base": "Zr", "second": "Cu", "second_percent": 59, "third": null, "third_percent": 0, "fourth": null, "fourth_percent": 0}, "nominal_atomic_percent": {"Cu": 59.0, "Zr": 41.0}, "method": "The learned potential PET-MAD-S 1.6 cooled 6 melts of about 100 atoms (starting temperature 1800 to 1900 K) at 14 to 15 K/ps, with its pressure corrected to DFT's, to 45% of their starting temperature, and then to 300 K in a few ps. r²SCAN then relaxed each glass's atoms and volume at 0 K. So fast a quench leaves more disorder than a real glass has, and the composition may really crystallise or unmix. VASP then calculated the cells in r²SCAN at one k-point, without spin. A cell counts as relaxed if no force is over 0.15 eV/Å. For the moduli, our DFT code relaxed the atoms of each cell further, to a tolerance of 0.01 eV/Å, in r²SCAN at one k-point, at VASP's volume and with spin treated as in VASP. In the cells that gave moduli, no atom moved by more than 0.06 Å. Our DFT code then relaxed the atoms again under each of six strains, at ±1%. A cell gives no moduli if an atom then moves by over 0.15 Å. The cells that stay elastic may be stiffer than the others. A standard error from two or three cells can be far too small. One k-point is coarse for a metal, so a finer mesh could move the moduli either way. The moduli are Voigt's averages, an upper bound. Neighbours are counted within the mean of their solid-angle shells, and their means are over the atoms. The mean bond length averages each kind of bond's median. In the list of neighbours alone, the pairs of Zr with any metal are instead counted up to the first minimum in each pair's radial distribution function, pooled over our metallic glasses: 3.82 Å for Cu–Zr and 4.18 Å for Zr–Zr. Those minima are broad, and cutoffs that were 0.1 Å shorter would lower the count around Zr by 2%. The longest of those pairs needn't touch. The solid-angle shells leave out a large atom's furthest neighbours, so the mean coordination number is under this list's average of 13.2, and the mean bond length is shorter than it would be over this list's pairs. Counts up to those minima weren't in the check against measurements. The formation energy is from the elements' crystals and molecules, whose runs had their own cutoff and k-meshes, with no correction.", "check_against_measurements": {"summary": "Against measurements on amorphous metals, this method's mean error, and its root-mean-square error in a change, were: density 3% high and 9% (31 cases); Young's modulus 9% low and 17% (58 cases, and 2 with no value). Over amorphous materials of all sorts, they were 1% high and 2% for 50 bond lengths, and 1% high and 13% for 53 coordination numbers. No formation energy or thermal conductivity was compared. Magnetisations were compared almost only for alloys rich in Fe, Co and Ni. The spins start parallel, so a dilute alloy can keep a moment here and really be no ferromagnet, as Co₄₅Y₅₅ did, with 0.12 T. Moduli for which DFT relaxed the atoms under strain, as here, weren't compared with measurements. In those that were, a learned potential proposed how the atoms shift, which relaxes them less fully, and so gives stiffer values. So this record's method is probably further below measured moduli, on average, than that comparison shows.", "properties": {"density": {"bar": "missed, with an error in a change of 9%, against a bar of 5.5% and 80% for predicting no change", "least_change_taken_as_resolved": "10%"}, "Young's modulus": {"bar": "unchecked", "least_change_taken_as_resolved": "22%"}}}, "density_g_per_cm3": {"mean": 7.612, "standard_error": 0.006, "cells": 6}, "youngs_modulus_gpa": {"mean": 70.059, "standard_error": 5.023, "cells": 3}, "mean_coordination": {"mean": 12.07, "standard_error": 0.04, "cells": 6}, "mean_bond_length_angstrom": {"mean": 2.841, "standard_error": 0.003, "cells": 6}, "formation_energy_ev_per_atom": {"mean": -0.06, "standard_error": 0.003, "cells": 6}, "reuss_lower_bound_on_youngs_modulus_gpa": 59.911, "neighbours": {"Cu": {"Cu": {"number": 5.322, "median_distance_angstrom": 2.58}, "Zr": {"number": 6.054, "median_distance_angstrom": 2.836}}, "Zr": {"Cu": {"number": 8.711, "median_distance_angstrom": 2.836}, "Zr": {"number": 7.016, "median_distance_angstrom": 3.335}}}, "notes_on_the_results": {"remarks": ["Cell 3 gave no elastic constants. An atom moved by over 0.15 Å under a strain of 1%, which doesn't count as elastic.", "Cell 4 gave no elastic constants. An atom moved by over 0.15 Å under a strain of 1%, which doesn't count as elastic.", "Cell 6 gave no elastic constants. An atom moved by over 0.15 Å under a strain of 1%, which doesn't count as elastic."]}, "run_times": ["tight r²SCAN relaxation in our DFT code, 6 runs (98 to 102 atoms): 40 to 107 s each on 16 vCPUs (AMD EPYC, Intel Xeon).", "r²SCAN relaxations in our DFT code at a strain of each sign, 22 runs (98 to 102 atoms): 65 to 241 s each on 16 vCPUs (AMD EPYC, Intel Xeon)."]}